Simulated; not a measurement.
{"formula": "Y5Rh4Zn", "space_group": "P4/mmm", "property": "electric field gradients and quadrupole couplings", "method": {"name": "r²SCAN", "program": "dft", "known_error": "In our tests on 74 crystals, 83 quadrupole couplings of various elements lay typically 10% from the measured ones, and within 25% four times in five, though small ones can be far off."}, "notes": ["The gradients are for atoms at rest. Vzz is the tensor's principal value of largest size. A coupling is the size of eQVzz/h, for the isotope's tabulated quadrupole moment Q (Stone, IAEA, INDC(NDS)-0833, 2021). A site's number counts its element's sites in the structure's order."], "caution": "Some of these results are doubtful; see the notes after them.", "values": {"sites": {"Y1": {"Vzz_1e21_V_per_m2": 0.28, "asymmetry": 0.0}, "Y2": {"Vzz_1e21_V_per_m2": 0.34, "asymmetry": 0.0}, "Y3": {"Vzz_1e21_V_per_m2": -1.23, "asymmetry": 0.0}, "Rh1": {"Vzz_1e21_V_per_m2": -1.0, "asymmetry": 0.0}, "Rh2": {"Vzz_1e21_V_per_m2": -1.23, "asymmetry": 0.0}, "Zn": {"Vzz_1e21_V_per_m2": 2.63, "asymmetry": 0.0, "Vzz_axis": "along c", "isotope": "67Zn", "quadrupole_coupling_size_MHz": 7.75, "highest_NQR_line_MHz": 2.32}}}, "structure": {"cell": {"a": 3.439, "c": 17.289}, "sites": [["Y", "1a", 0, 0, 0], ["Y", "2g", 0, 0, 0.1968], ["Y", "2g", 0, 0, 0.3924], ["Rh", "2h", 0.5, 0.5, 0.0986], ["Rh", "2h", 0.5, 0.5, 0.2961], ["Zn", "1d", 0.5, 0.5, 0.5]], "relaxed_in": "r²SCAN", "starting_structure": "a calculated one from the Alexandria database"}, "ground_state": {"method": "r²SCAN", "program": "dft", "energy_above_hull_meV_per_atom": 10, "magnetic_order": "none"}, "notes_on_the_results": {"notes": ["At Y1, Y2, Y3, Rh1 and Rh2, a coarser mesh of k-points may change the gradient by up to a quarter, or by 0.04 × 10²¹ V/m² where it is small."]}, "run_times": {"this_property": ["r²SCAN single point with electric field gradients (10 atoms, 1,944 k-points): 16 s on 16 vCPUs (AMD EPYC).", "r²SCAN single point with electric field gradients (10 atoms, 900 k-points): 20 s on 4 vCPUs (AMD EPYC).", "Together these used 5.6 vCPU-minutes."]}}